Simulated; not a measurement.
{"formula": "GaAlAs2", "space_group": "P-4m2", "property": "a dopant's or impurity's charge states, levels and formation energy", "of": {"defect": "interstitial P"}, "series": ["Guests between the atoms in GaAlAs2 (P-4m2)", "P between the atoms in different crystals"], "results": {"r²SCAN": {"method": {"name": "r²SCAN supercell at one k-point, searched from several starting structures in PBEsol, corrected for its size, and set against HSE06's band edges, with the energies of the states that are stable or nearly so from a larger supercell of 96 atoms at four k-points", "program": "VASP 6.6.1 for the supercells and the alignment of the band edges, and our DFT code for the host's permittivities, gap in HSE06 and competing phases, with our own scripts for the search, the relaxations and the size correction", "known_error": "As it's run here, against 10 measured levels of interstitials (all in Si or Ge), this method was 0.08 eV off on average, or 7% of the gap (18% at worst), where guessing mid-gap is 27% off. Any that it didn't find in the gap (2) count as at its edge. That passed our mark. The tests of the method as it's run here weren't blind: the calculation, and our rules for which values count, were refined after results on those cases had been seen, though nothing was fitted to them. Formation energies were checked only for 8 interstitial 3d metals in Si, and were 0.43 eV (16%) from measured ones on average, and mostly too low.", "formation_energies": "They are VASP's, all shifted by under 0.01 eV, which is our DFT code's difference from it on single points at a charge of −1, each with its own elements. That is because VASP's PAW files here are lighter."}, "values": {"host_band_gap_in_HSE06_eV": 1.85, "stable_charges": [1, 0, -1], "transition_levels": [{"charges": "+1/0", "above_valence_band_eV": 0.77, "below_conduction_band_eV": 1.07}, {"charges": "0/-1", "above_valence_band_eV": 0.82, "below_conduction_band_eV": 1.02}], "formation_energy_with_fermi_level_at_valence_band_top_eV": {"+1": 2.61, "0": 3.39, "-1": 4.21}, "formation_energy_with_fermi_level_in_mid_gap_eV": 3.29, "growth_for_these_energies": {"favours_the_defect": "most", "chemical_potentials_from_elements_at_0_K_eV": {"P": -0.24}, "in_equilibrium_with": ["elemental As", "solid AlAs from the Materials Project", "solid AlP from the Materials Project"]}, "unpaired_electrons": {"+1": 0, "0": 1, "-1": 0}}, "bader_charges": {"method": "Bader's partition of r²SCAN's density in our DFT code, on VASP's structures and spins, in units of e. They are usually much smaller than formal charges.", "by_the_cell's_charge": {"+1": {"guest": -0.47, "nearest_neighbours": [{"element": "Ga", "count": 1, "mean_charge": 0.75, "in_the_perfect_crystal": 0.79}, {"element": "As", "count": 2, "mean_charge": -1.08, "in_the_perfect_crystal": -1.45}]}, "0": {"guest": -1.16, "nearest_neighbours": [{"element": "Ga", "count": 1, "mean_charge": 0.78, "in_the_perfect_crystal": 0.79}, {"element": "Al", "count": 2, "mean_charge": 2.15, "in_the_perfect_crystal": 2.11}, {"element": "As", "count": 1, "mean_charge": -0.62, "in_the_perfect_crystal": -1.45}]}, "−1": {"guest": -1.26, "nearest_neighbours": [{"element": "Ga", "count": 1, "mean_charge": 0.77, "in_the_perfect_crystal": 0.79}, {"element": "Al", "count": 2, "mean_charge": 2.18, "in_the_perfect_crystal": 2.11}, {"element": "As", "count": 1, "mean_charge": -1.0, "in_the_perfect_crystal": -1.45}]}}}, "second_code": {"method": "Our DFT code repeated the stable states in r²SCAN as single points on VASP's structures and spins, with its own PAW files and its own energies of the elements. It then searched each for a lower electronic state, with the spin free and the atoms held. The structures, the band edges, any change in a larger supercell and any hydrogen-like estimate are taken from the first calculation, so those aren't checked.", "levels_above_valence_band": {"(+1/0)": {"VASP_eV": 0.77, "dft_eV": 0.79, "difference_as_percent_of_the_gap": 0.8}, "(0/−1)": {"VASP_eV": 0.82, "dft_eV": 0.82, "difference_as_percent_of_the_gap": -0.1}}, "formation_energy_from_the_elements_in_mid_gap": {"VASP_eV": 3.04, "dft_eV": 3.04, "difference_as_percent": 0.0}, "search_by_charge": {"+1": "It found no state more than 0.05 eV lower.", "0": "It found no state more than 0.05 eV lower.", "−1": "It found no state more than 0.05 eV lower."}}, "g0w0": {"method": "Our DFT code ran G₀W₀ from r²SCAN, without spin–orbit coupling, on the host's own cell, with a k-mesh of 4×4×3, and on the defect's closed shells, with the supercell's 48 sites and one k-point. A closed shell's quasiparticle gives the level with the atoms held, and our own code corrects that for the cell's size, taking its charge as a point. VASP's energy of the relaxation that follows is added where an electron leaves, and subtracted where one arrives. A level that takes several electrons at once is the mean of its steps. These levels weren't converged in the cell's size or checked against measurements, and a d or f level can depend strongly on the functional from which G₀W₀ starts.", "host's_gap_eV": 2.04, "levels": {"(+1/0)": {"r²SCAN's_level_as_percent_of_HSE06's_gap": 42, "G₀W₀'s_level_above_its_valence_band_eV": 0.94, "as_percent_of_its_gap": 46, "steps": [{"from_charge": 1, "to_charge": 0, "G₀W₀'s_level_with_the_atoms_held_eV": 1.67, "r²SCAN's_relaxation_energy_eV": 0.85, "change_in_a_larger_supercell_eV": 0.11}]}, "(0/−1)": {"r²SCAN's_level_as_percent_of_HSE06's_gap": 45, "G₀W₀'s_level_above_its_valence_band_eV": 0.91, "as_percent_of_its_gap": 44, "steps": [{"from_charge": -1, "to_charge": 0, "G₀W₀'s_level_with_the_atoms_held_eV": 0.68, "r²SCAN's_relaxation_energy_eV": 0.23, "change_in_a_larger_supercell_eV": -0.01}]}}}}, "HSE06": {"method": {"name": "HSE06 supercell at one k-point, with the atoms relaxed from where r²SCAN left them after a search in PBEsol, and corrected for its size, with r²SCAN's changes of energy in a larger supercell of 96 atoms at four k-points", "program": "Our DFT code, after the semilocal runs in VASP 6.6.1, with our own scripts for the search, the relaxations and the size correction", "known_error": "As it's run here, against 9 measured levels of interstitials (all in Si or Ge), this method was 0.13 eV off on average, or 12% of the gap (28% at worst), where guessing mid-gap is 26% off. Any that it didn't find in the gap (2) count as at its edge. That missed our pass mark, since it lacked over a fifth of the levels. It gave no value for 1 more. The tests of the method as it's run here weren't blind: the calculation, and our rules for which values count, were refined after results on those cases had been seen, though nothing was fitted to them."}, "values": {"host_band_gap_eV": 1.85, "stable_charges": [1, -1], "further_charges_may_be_stable": true, "transition_levels": [{"charges": "+1/-1", "above_valence_band_eV": 0.85, "below_conduction_band_eV": 1.0}]}}, "DD-RSH-CAM": {"method": {"name": "DD-RSH-CAM supercell at one k-point, with the atoms relaxed from where r²SCAN left them after a search in PBEsol, and corrected for its size, with r²SCAN's changes of energy in a larger supercell of 96 atoms at four k-points", "program": "Our DFT code, after the semilocal runs in VASP 6.6.1, with our own scripts for the search, the relaxations and the size correction", "known_error": "As it's run here, against 9 measured levels of interstitials (all in Si or Ge), this method was 0.23 eV off on average, or 20% of the gap (54% at worst), and mostly too high, where guessing mid-gap is 26% off. Any that it didn't find in the gap (2) count as at its edge. That missed our pass mark, since it lacked over a fifth of the levels. It gave no value for 1 more. The tests of the method as it's run here weren't blind: the calculation, and our rules for which values count, were refined after results on those cases had been seen, though nothing was fitted to them."}, "values": {"host_band_gap_eV": 2.01, "stable_charges": [1, -1], "further_charges_may_be_stable": true, "transition_levels": [{"charges": "+1/-1", "above_valence_band_eV": 0.92, "below_conduction_band_eV": 1.1}]}}}, "formation_energy_from_the_elements_in_mid_gap": {"about": "The guest comes from its element at 0 K, and any atom that it replaces returns to its own, so no compound limits their chemical potentials. The Fermi level is in the middle of HSE06's gap, and each method has its own lowest charge there. The elements have r²SCAN's structures and magnetic orders in each method, but for weak moments and moves worth under 0.05 eV, and any change that r²SCAN found in a larger supercell is added in each. Unless it's noted otherwise, the r²SCAN and rev-vdW-DF2 values are VASP's, shifted by our DFT code's difference from it on single points in r²SCAN. The HSE06 value comes from the same code and supercells as its levels, with no dispersion forces. The rev-vdW-DF2 value comes from single points in VASP on r²SCAN's structures and spins, at each charge within 0.5 eV of the lowest in r²SCAN. HSE06's and rev-vdW-DF2's formation energies haven't been checked against measurements.", "r²SCAN": {"program": "VASP, shifted towards our DFT code", "charge": -1, "energy_eV": 3.04}, "HSE06": {"program": "our DFT code", "charge": -1, "energy_eV": 3.06, "by_charge_with_fermi_level_at_valence_band_top_eV": {"+1": 2.28, "−1": 3.98}}, "rev-vdW-DF2": {"program": "VASP, shifted towards our DFT code", "charge": -1, "energy_eV": 2.76}, "agreement": {"on_the_sign": "they agree", "spread_eV": 0.3, "spread_as_percent_of_the_mean_size": 10}}, "explaining_quantities": {"about": "These are for the first supercell, and the charges that came out stable, except those whose energy is only an estimate. Each functional relaxes from the last one's structure, and stops once it's predicted to gain under 8 meV more (16 in r²SCAN, after its first step), so distances may be a few hundredths of an Å off its own minimum, or still the last one's. One k-point can split bonds that should be equal, by as much as 6% for a soft centre in a narrow gap, and so a splitting of that size doesn't show a real distortion. A guest's move off its site may be false too. Orbitals are Kohn–Sham ones at the supercell's one k-point, which misses the band edges, and count from that functional's own valence-band top with no correction for the cell's charge, so they aren't transition levels. The nearest atoms needn't all be bonded.", "host_band_edges_on_r²SCAN's_structure_with_the_mean_potentials_aligned": {"r²SCAN": {"valence_band_top_eV": 0.0, "conduction_band_bottom_eV": 1.45}, "HSE06": {"valence_band_top_eV": -0.2, "conduction_band_bottom_eV": 1.65}}, "host_static_permittivity_in_r²SCAN_principal_values": [11.8, 11.8, 11.8], "r²SCAN": {"moments_and_shares": "within VASP's atomic spheres", "by_charge": {"+1": {"nearest_atoms_Å": {"Ga": [2.24], "As": [2.34, 2.34], "Al": [2.93]}, "the_cell's_moment_μB": 0, "highest_filled_orbital": {"eV": -0.28, "percent_on_the_guest": 9}, "lowest_empty_orbital": {"eV": 1.38, "percent_on_the_guest": 19}}, "0": {"nearest_atoms_Å": {"As": [2.3], "Ga": [2.3], "Al": [2.44, 2.45]}, "largest_move_of_a_host_atom_Å": 1.33, "the_cell's_moment_μB": 1, "moment_on_the_guest_μB": 0.11, "highest_filled_orbital": {"eV": 0.0, "percent_on_the_guest": 15}, "lowest_empty_orbital": {"eV": 0.62, "percent_on_the_guest": 18}}, "-1": {"nearest_atoms_Å": {"Ga": [2.26], "As": [2.39], "Al": [2.41, 2.43]}, "largest_move_of_a_host_atom_Å": 1.28, "the_cell's_moment_μB": 0, "highest_filled_orbital": {"eV": 0.36, "percent_on_the_guest": 20}, "lowest_empty_orbital": {"eV": 2.23, "percent_on_the_guest": 0}}}}, "HSE06": {"moments_and_shares": "Hirshfeld's and Voronoi's, in our DFT code", "by_charge": {"+1": {"nearest_atoms_Å": {"Ga": [2.24], "As": [2.34, 2.34], "Al": [2.93]}, "largest_move_of_a_host_atom_Å": 0.88, "the_cell's_moment_μB": 0, "highest_filled_orbital": {"eV": -0.31, "percent_on_the_guest": 10}, "lowest_empty_orbital": {"eV": 1.86, "percent_on_the_guest": 18}}, "-1": {"nearest_atoms_Å": {"Ga": [2.26], "As": [2.37], "Al": [2.41, 2.44]}, "largest_move_of_a_host_atom_Å": 1.28, "the_cell's_moment_μB": 0, "highest_filled_orbital": {"eV": 0.35, "percent_on_the_guest": 19}, "lowest_empty_orbital": {"eV": 2.59, "percent_on_the_guest": 1}}}}, "DD-RSH-CAM": {"moments_and_shares": "Hirshfeld's and Voronoi's, in our DFT code", "by_charge": {"+1": {"nearest_atoms_Å": {"Ga": [2.25], "As": [2.33, 2.33], "Al": [2.93]}, "largest_move_of_a_host_atom_Å": 0.89, "the_cell's_moment_μB": 0, "highest_filled_orbital": {"eV": -0.28, "percent_on_the_guest": 13}, "lowest_empty_orbital": {"eV": 1.96, "percent_on_the_guest": 17}}, "-1": {"nearest_atoms_Å": {"Ga": [2.27], "As": [2.38], "Al": [2.4, 2.43]}, "largest_move_of_a_host_atom_Å": 1.28, "the_cell's_moment_μB": 0, "highest_filled_orbital": {"eV": 0.37, "percent_on_the_guest": 19}, "lowest_empty_orbital": {"eV": 2.66, "percent_on_the_guest": 1}}}}}, "structure": {"host": {"relaxed_in": "r²SCAN", "relaxed_by": "our DFT code", "cell": {"a": 4.014, "c": 5.669}, "sites": [["Ga", "1a", 0, 0, 0], ["Al", "1c", 0.5, 0.5, 0.5], ["As", "2g", 0, 0.5, 0.2507]], "starting_structure": "an ordered model of a disordered alloy, made by putting other elements into a structure from the Materials Project or the Crystallography Open Database and relaxing it with the learned potential PET-OMat"}, "defect_in_r²SCAN": {"supercell_vectors_Å": [[-4.014, -8.028, -5.669], [4.014, -8.028, 5.669], [-8.028, 4.014, 5.669]], "the_16_nearest_atoms_from_the_guest_by_charge_Å": {"+1": [["Ga", -0.7, 0.02, -2.12], ["As", -0.84, 2.13, 0.48], ["As", -0.87, -2.11, 0.51], ["Al", 1.25, -2.0, 1.73], ["Al", 1.27, 2.11, 1.73], ["As", 1.24, 0.06, 3.05], ["Ga", 3.11, 0.03, -1.21], ["As", 1.46, 0.02, -3.09], ["As", 3.14, -1.99, 0.19], ["As", 3.15, 2.06, 0.16], ["Al", -2.94, 2.04, 1.72], ["Al", -2.97, -1.99, 1.73], ["As", -2.93, -0.01, -2.88], ["Ga", -0.82, -3.9, -1.25], ["As", -2.86, 0.03, 3.07], ["Ga", -0.78, 3.93, -1.28]], "0": [["As", 0.0, -2.3, -0.01], ["Ga", 0.02, 1.15, -1.99], ["Al", 1.99, -0.94, 1.06], ["Al", -1.99, -0.95, 1.08], ["As", 0.0, 3.06, -0.44], ["As", 2.05, 1.02, 2.49], ["As", -2.05, 1.03, 2.51], ["Al", 2.01, 2.95, 0.96], ["Al", -1.99, 2.99, 1.02], ["Ga", 0.03, -3.37, -2.11], ["As", -2.02, 0.99, -3.28], ["Ga", 0.01, 1.0, 3.86], ["As", 2.05, 0.98, -3.31], ["As", -3.93, -1.04, -0.43], ["As", 3.96, -1.0, -0.38], ["As", 2.04, -2.99, 2.44]], "-1": [["Ga", -0.01, 1.03, -2.01], ["As", -0.01, -2.39, -0.03], ["Al", 1.89, -1.12, 0.98], ["Al", -1.92, -1.12, 0.99], ["As", 0.0, 2.95, -0.44], ["As", 2.05, 0.83, 2.49], ["As", -2.06, 0.84, 2.5], ["Al", 1.99, 2.76, 0.97], ["Al", -1.98, 2.82, 1.03], ["Ga", 0.01, 0.87, 3.86], ["As", 2.04, 0.85, -3.31], ["As", -2.05, 0.87, -3.3], ["Ga", -0.02, -3.46, -2.09], ["As", 3.94, -1.14, -0.37], ["As", -3.94, -1.18, -0.42], ["Ga", -4.01, 0.85, -1.81]]}}}, "notes": {"on all the methods": ["Charges from +1 to −3 were calculated, in a supercell of 48 atoms whose images lie 10.6 Å apart. There, at one mean-value k-point, away from Γ, VASP relaxed 80 defect structures with PBEsol, and then, with r²SCAN, the best at each charge that the defect held. A relaxation stops, often at its first step in the second functional, once it is predicted to gain under 4 meV more in the first or 8 meV in the second (16 after its first step), and that gain is counted. One that runs out of steps may have up to 50 meV left. The size correction (after Kumagai and Oba) uses a static permittivity of 11.8. Of the structures in PBEsol, 36 began from random places, at charges of +1, 0 and −1. Where PBEsol left other forms near the best there, the lowest few were relaxed in r²SCAN too. Last, five in PBEsol began from the best structure of a nearby charge. That stage found no clearly lower state that is counted. Since the first supercell's size can decide between close structures, one more of them, at a charge of +1, was relaxed in r²SCAN in a larger one too. No clearly lower state came of that.", "Only its likeliest places and some random ones were calculated, so a lower one may have been missed.", "A guest that takes a host atom's site, and leaves that atom between the others, can count as this defect too, but the search often misses such forms. The values aren't compared with those of the two as separate defects, which may cost less.", "Only the nearest neighbours are listed, so longer bonds may be left out.", "Every value leaves out spin–orbit coupling, which in r²SCAN narrows the host's gap by 0.10 eV (7%).", "The host was relaxed with its symmetry kept. On a coarser k-mesh that both codes took, VASP's gap with the supercell's PAW files differs from our DFT code's in HSE06 by −0.003 eV (−0.2%), and in DD-RSH-CAM by −0.003 eV (−0.2%).", "DD-RSH-CAM's share of exact exchange comes from the electronic permittivity in r²SCAN, and wasn't made self-consistent. Fitted to the screening in the random-phase approximation on r²SCAN's bands, its inverse range is 1.20 Å⁻¹.", "The search can still miss a lower structure. In 91 settled defects of a random sample, twelve further random starting structures at each charge that they held lowered the least energy at some Fermi level by over 0.1 eV in 11, in r²SCAN's first supercell. The median of those falls was 0.4 eV (17% of the gap), and the largest 1.9 eV. Counting unstable charges too, 27 of 424 states fell by over 0.1 eV. This record's values include no such further random structures.", "To scale any error here, 0.1 eV is 5.4% of this crystal's gap in HSE06. The tests and other runs of ours that the methods' notes cite mostly used earlier builds of the programs."], "on r²SCAN": ["Aligned by the mean electrostatic potential, HSE06's valence-band top lies 0.20 eV below r²SCAN's, and its conduction-band bottom 0.19 eV above r²SCAN's, whose gap is 1.45 eV with the supercell's settings. Unless it is said below, a deep level stays put while those edges move, so its depth changes by that edge's shift.", "With r²SCAN, VASP also relaxed the states that are stable or nearly so in a larger supercell, of 96 atoms whose images lie 13.9 Å apart, and corrected them likewise. That changed their energies by +0.03 eV at +1, +0.14 eV at 0, +0.20 eV at 0 with the hole trapped and +0.14 eV at −1. In that cell they and the perfect crystal were last relaxed with four k-points in place of one, which by itself changed their energies by up to 0.06 eV, except that a state with a trapped or a widely spread carrier kept one, and takes that change from a state without it. The results include those changes, while the structures and the relaxation that follows a capture are the first cell's. Any other charge takes the change of the nearest one that was repeated without a trapped carrier. Counting from the valence-band top, the first cell alone gave (+1/0) unsettled at 0.63 eV; (0/−1) at 0.86 eV. A still larger cell might move (+1/0) and the formation energy by up to as much again, either way.", "At a charge of −1, it has 1 Ga at 2.26 Å, 1 As at 2.39 Å and 2 Al at 2.41 to 2.43 Å, and one As atom has moved 1.3 Å away from it. At a charge of 0, with one unpaired electron and 60% of the atoms' spin on one As and one P, it has 1 Ga at 2.30 Å, 1 As at 2.30 Å and 2 Al at 2.45 Å, and one As atom has moved 1.3 Å away from it. At a charge of +1, it has 1 Ga at 2.24 Å and 2 As at 2.34 Å, and one Ga atom has moved 0.9 Å away from it.", "These energies put the crystal 4 meV per atom above its competing phases of other formulas, which is within the functional's error, so it is taken as level with them, which narrows the chemical potentials' range or fixes them. From its element at 0 K, whatever else that would form, it costs 0.24 eV less.", "The atoms then move, by 2.0 amu^½ Å in mass-weighted distance, and give 0.20 eV to phonons, so the emission peaks at 0.82 eV. Of that relaxation, 0.03 eV is the correction for the cell's size, mostly for the ions' polarisation beyond it. The motion and its forces are only those within the cell. By the forces that set off that motion, the phonons' mean energy is 32 meV, and so the Huang–Rhys factor is 6.4. That makes the band 0.19 eV wide at half its height in the cold, and 0.26 eV at 300 K. The two states' parabolas cross 0.82 eV up, which is the classical barrier to capture without light. Any error in HSE06's gap passes into these energies. Stiff modes rule the phonons' mean energy, so the Huang–Rhys factor is a lower bound. In our tests of an earlier version of this method in GaN, emission peaks were 0.15 to 0.9 eV too low, or 4 to 26% of its gap.", "With the Fermi level at the valence-band top, the formation energy is 9.67 eV at a charge of −3. By these runs that charge is never stable, and in a larger cell the defect may not keep it.", "The charge 0 is stable by only 0.02 eV, which is within this method's error, so it may not be stable at all.", "The chemical potentials rest on energies at 0 K in r²SCAN, by our DFT code, of the elements, the host and any competing phases, each relaxed within its symmetry and searched for lower magnetic states in small cells. Those phases were picked from lists of known and predicted crystals by earlier calculations and learned potentials' estimates, so one may have been missed. Unmeasured cells that seem to be only the host with a little of the guest weren't counted."], "on HSE06": ["Our DFT code then relaxed the perfect cell and five of the defect's structures in HSE06, on the same lattice. The perfect cell's atoms hardly moved. The valence-band top and the gap of 1.85 eV are HSE06's by our DFT code for the crystal's own cell, whose atoms were relaxed likewise, but on a k-mesh and with its symmetry kept. That hardly changed the gap.", "At each structure's end our DFT code searched for a lower electronic state, with the net spin free. The atoms were held in that search, so it can miss a state that is lower only once they have moved. For the states that count it found none more than 0.03 eV lower.", "With r²SCAN, VASP also relaxed the states that are stable or nearly so in a larger supercell, of 96 atoms whose images lie 13.9 Å apart, and corrected them likewise. That changed their energies by +0.03 eV at +1, +0.14 eV at 0 and +0.14 eV at −1. In that cell they and the perfect crystal were last relaxed with four k-points in place of one, which by itself changed their energies by up to 0.06 eV, except that a state with a trapped or a widely spread carrier kept one, and takes that change from a state without it. HSE06 wasn't run in that cell, and its energies at those charges are given the same changes. A still larger cell might move a level by up to as much again, either way. Any other charge takes the change of the nearest one that was repeated without a trapped carrier. Where its own hole is spread and not trapped, that state takes the change of the one without it.", "As the Fermi level rises through the gap, the defect's charge goes from +1 to −1. (+1/−1) lies 0.85 eV above the valence-band top and 1.00 eV below the conduction-band bottom. It takes more than one electron at once, but there the charge 0 lies 0.04 eV higher, so near that a negative U isn't shown.", "Counting from the valence-band top, the study from r²SCAN's energies, in the same gap, has (+1/0) at 0.77 eV; (0/−1) at 0.82 eV.", "At a charge of −1, it has 1 Ga at 2.26 Å, 1 As at 2.37 Å and 2 Al at 2.41 to 2.44 Å, and one As atom has moved 1.3 Å away from it. At a charge of +1, it has 1 Ga at 2.24 Å and 2 As at 2.34 Å, and one Ga atom has moved 0.9 Å away from it.", "The defect's own relaxation in HSE06 gained 0.01 eV at +1, 0.01 eV at 0, 0.01 eV at −1 and 0.01 eV at −3.", "The following capture's numbers are only for information, and aren't settled, since one of its two states isn't counted as stable. At a charge of +1 the defect can capture an electron from the conduction-band bottom, which frees 0.96 eV. The atoms then move, by 16.5 amu^½ Å in mass-weighted distance, and give 0.87 eV to phonons, so the emission peaks at 0.10 eV. Of that relaxation, 0.03 eV is the correction for the cell's size, mostly for the ions' polarisation beyond it. The motion and its forces are only those within the cell. By the forces that set off that motion, the phonons' mean energy is 12 meV, and so the Huang–Rhys factor is 74. That makes the band 0.24 eV wide at half its height in the cold, and 0.50 eV at 300 K. The two states' parabolas cross 0.00 eV up, which is the classical barrier to capture without light. Any error in HSE06's gap passes into these energies. This capture is at the level (+1/0), 0.88 eV above the valence-band top and 0.96 eV below the conduction-band bottom. That isn't among the levels above, since the state at a charge of 0 misses being stable by 0.04 eV where it comes nearest. In that state, with one unpaired electron and 54% of the atoms' spin on one As and one P, it has 1 As at 2.28 Å, 1 Ga at 2.31 Å and 2 Al at 2.45 Å, and one As atom has moved 1.3 Å away from it."], "on DD-RSH-CAM": ["Our DFT code then relaxed the perfect cell and five of the defect's structures in DD-RSH-CAM, on the same lattice. The perfect cell's atoms moved by up to 0.01 Å, which gained 0.01 eV, and the defect's structures were given the same moves beforehand. The valence-band top and the gap of 2.01 eV are DD-RSH-CAM's by our DFT code for the crystal's own cell, whose atoms were relaxed likewise, but on a k-mesh and with its symmetry kept. That narrowed the gap by 0.01 eV. DD-RSH-CAM's share of exact exchange falls from 100% at short range to 10% at long range, which is the inverse of the crystal's electronic permittivity, and is half way between at 0.4 Å.", "At each structure's end our DFT code searched for a lower electronic state, with the net spin free. The atoms were held in that search, so it can miss a state that is lower only once they have moved. For the states that count it found none more than 0.03 eV lower.", "With r²SCAN, VASP also relaxed the states that are stable or nearly so in a larger supercell, of 96 atoms whose images lie 13.9 Å apart, and corrected them likewise. That changed their energies by +0.03 eV at +1, +0.14 eV at 0 and +0.14 eV at −1. In that cell they and the perfect crystal were last relaxed with four k-points in place of one, which by itself changed their energies by up to 0.06 eV, except that a state with a trapped or a widely spread carrier kept one, and takes that change from a state without it. DD-RSH-CAM wasn't run in that cell, and its energies at those charges are given the same changes. A still larger cell might move a level by up to as much again, either way. Any other charge takes the change of the nearest one that was repeated without a trapped carrier. Where its own hole is spread and not trapped, that state takes the change of the one without it.", "As the Fermi level rises through the gap, the defect's charge goes from +1 to −1. (+1/−1) lies 0.92 eV above the valence-band top and 1.10 eV below the conduction-band bottom. It takes more than one electron at once, but there the charge 0 lies 0.05 eV higher, so near that a negative U isn't shown.", "Counting from the valence-band top, the study from r²SCAN's energies, in HSE06's gap of 1.8 eV, has (+1/0) at 0.77 eV; (0/−1) at 0.82 eV.", "At a charge of −1, it has 1 Ga at 2.27 Å, 1 As at 2.38 Å and 2 Al at 2.40 to 2.43 Å, and one As atom has moved 1.3 Å away from it. At a charge of +1, it has 1 Ga at 2.25 Å and 2 As at 2.33 Å, and one Ga atom has moved 0.9 Å away from it.", "The defect's own relaxation in DD-RSH-CAM gained 0.01 eV at +1, 0.01 eV at 0, 0.01 eV at −1 and 0.01 eV at −3.", "The following capture's numbers are only for information, and aren't settled, since one of its two states isn't counted as stable. At a charge of +1 the defect can capture an electron from the conduction-band bottom, which frees 1.04 eV. The atoms then move, by 16.6 amu^½ Å in mass-weighted distance, and give 0.83 eV to phonons, so the emission peaks at 0.21 eV. Of that relaxation, 0.03 eV is the correction for the cell's size, mostly for the ions' polarisation beyond it. The motion and its forces are only those within the cell. By the forces that set off that motion, the phonons' mean energy is 12 meV, and so the Huang–Rhys factor is 72. That makes the band 0.23 eV wide at half its height in the cold, and 0.49 eV at 300 K. The two states' parabolas cross 0.01 eV up, which is the classical barrier to capture without light. Any error in DD-RSH-CAM's gap passes into these energies. This capture is at the level (+1/0), 0.97 eV above the valence-band top and 1.04 eV below the conduction-band bottom. That isn't among the levels above, since the state at a charge of 0 misses being stable by 0.05 eV where it comes nearest. In that state, with one unpaired electron and 53% of the atoms' spin on one As and one P, it has 1 As at 2.29 Å, 1 Ga at 2.31 Å and 2 Al at 2.45 Å, and one As atom has moved 1.3 Å away from it."]}, "run_times": ["HSE06 single point, with a search for lower states, in our DFT code, 2 runs (48 to 49 atoms): 100 to 189 s each on 8 vCPUs (AMD EPYC).", "HSE06 relaxation, with a search for lower states, in our DFT code, 6 runs (48 to 49 atoms): 65 to 442 s each on 8 vCPUs (AMD EPYC, Intel Xeon).", "HSE06 band edges of the host in our DFT code (4 atoms): 5 s on 16 vCPUs (AMD EPYC).", "HSE06 relaxation of the host's own cell in our DFT code (4 atoms): 9 s on 8 vCPUs (AMD EPYC).", "HSE06 band edges of the host in our DFT code (4 atoms): 15 s on 8 vCPUs (Intel Xeon).", "DD-RSH-CAM single point, with a search for lower states, in our DFT code, 2 runs (48 to 49 atoms): 183 to 211 s each on 8 vCPUs (AMD EPYC).", "DD-RSH-CAM relaxation, with a search for lower states, in our DFT code, 6 runs (48 to 49 atoms): 120 to 1,117 s each on 8 vCPUs (AMD EPYC, Intel Xeon).", "DD-RSH-CAM band edges of the host in our DFT code (4 atoms): 6 s on 16 vCPUs (AMD EPYC).", "DD-RSH-CAM relaxation of the host's own cell in our DFT code (4 atoms): 11 s on 8 vCPUs (AMD EPYC).", "DD-RSH-CAM band edges of the host in our DFT code (4 atoms): 22 s on 8 vCPUs (Intel Xeon).", "HSE06 single point of a reference in our DFT code (4 atoms): 9 s on 8 vCPUs (AMD EPYC).", "r²SCAN single point, with a search for lower states, in our DFT code, 4 runs (48 to 49 atoms): 27 to 118 s each on 8 vCPUs (AMD EPYC, Intel Xeon).", "r²SCAN single point of a reference in our DFT code (4 atoms): 3 s on 8 vCPUs (AMD EPYC).", "G₀W₀ of the host in our DFT code (4 atoms): 7 s on 16 vCPUs (AMD EPYC).", "G₀W₀ of a doped supercell in our DFT code, 2 runs (49 atoms): 47 s each on 16 vCPUs (AMD EPYC)."]}